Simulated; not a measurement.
{"formula": "Mg2NiWO6", "space_group": "P2_1/c", "property": "magnetic ground state among collinear orders", "method": {"name": "r²SCAN+U (U = 2.4 eV on Ni and 3 eV on W)", "program": "dft", "known_error": "On oxides and halides with a U in our tests, it told rightly whether a magnet has a net moment or is an antiferromagnet in 158 of 184, missed measured ordered moments by 0.3 μB on average, and gave an order to 10 of 11 that really have none. Its competing phases and elements may have used any of our builds. Put on one zero, their energies agreed within 0.13 meV per atom in nine of ten, but about one magnetic run in fifty ended in another state."}, "notes": ["The moments are spins alone, and a site's is that within a sphere whose radius is about 0.4 of its atom's shortest bond.", "A label such as O2 counts that element's sites, in the structure's order.", "The values with spin–orbit coupling rest on a further run, with no atom moved and the spins started along c. All the others leave it out.", "In our tests on oxides of divalent Mn or Ni, the gap in r²SCAN with a U was mostly too narrow, by up to 1.8 eV."], "caution": "Some of these results are doubtful; see the notes after them.", "values": {"magnetic_order": "antiferromagnetic", "kind_of_order_is_decided_in_this_method": true, "net_moment_μB_per_formula_unit": 0.0, "site_moments_μB": {"Ni": [1.68, -1.68], "O2": [0.03, -0.03]}, "with_spin_orbit": {"sizes_of_spin_moments_μB": {"Ni": 1.68}}, "without_it_on_the_same_k_points": {"sizes_of_spin_moments_μB": {"Ni": 1.68}}, "list_of_orders": [{"order": "the ground state's order (spins opposed in all of the Ni–Ni pairs at 5.09 Å, all at 5.25 Å and none at 5.27 Å)", "energy_meV_per_magnetic_atom": -8.3}, {"order": "spins opposed in all of the Ni–Ni pairs at 5.09 Å, none at 5.25 Å and 2/3 at 5.27 Å", "energy_meV_per_magnetic_atom": -8.1}, {"order": "spins opposed in all of the Ni–Ni pairs at 5.09 Å, half at 5.25 Å and 1/3 at 5.27 Å", "energy_meV_per_magnetic_atom": -6.8}, {"order": "spins opposed in none of the Ni–Ni pairs at 5.09 Å, half at 5.25 Å and 2/3 at 5.27 Å", "energy_meV_per_magnetic_atom": -5.9}, {"order": "parallel spins", "energy_meV_per_magnetic_atom": 0}]}, "structure": {"cell": {"a": 5.094, "b": 5.28, "c": 9.07, "beta": 123.79}, "sites": [["Mg", "4e", 0.2284, 0.0543, 0.7364], ["Ni", "2a", 0, 0, 0], ["W", "2d", 0.5, 0, 0.5], ["O", "4e", 0.131, 0.1765, 0.4452], ["O", "4e", 0.2504, 0.697, 0.4171], ["O", "4e", 0.3936, 0.0742, 0.2633]], "relaxed_in": "r²SCAN+U (U = 2.4 eV on Ni and 3 eV on W)", "starting_structure": "a calculated one from the Materials Project"}, "ground_state": {"method": "r²SCAN+U", "program": "dft", "energy_above_hull_meV_per_atom": 85}, "notes_on_the_results": {"notes": ["By their coarse meshes of k-points, the list's energies can be several meV off.", "Spins are opposed in all of the Ni–Ni pairs at 5.09 Å and in all at 5.25 Å. The spins form alternating (1 0 −2) layers, 4.2 Å apart.", "This is the lowest state found from 14 collinear starts. The list's distances and energies, per Ni, are from rougher runs with fewer k-points, on the structure relaxed from parallel spins. With the full k-points, and relaxed only where that promised a gain, this state lies 8.3 meV per Ni below parallel spins. Relaxing this order promised next to no gain, so its structure is the one to which the parallel start relaxed. The list leaves out further states, from −2.8 up."]}}